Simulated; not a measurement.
{"formula": "K4U3TiN8", "space_group": "C2", "property": "band gap", "method": {"name": "HSE06, without phonons or spin–orbit coupling", "program": "dft", "known_error": "We have no test on such magnets, and in our tests on four magnetic dioxides of actinides HSE06 missed the measured gap by 0.3 eV on average."}, "notes": ["Spin–orbit coupling, which is left out, splits the 5f bands of uranium, and may change this gap markedly.", "HSE06 with spin–orbit coupling isn't set up here for magnets.", "The remaining notes are on the crystal's structure and ground state.", "A partly filled 5f shell has several states in r²SCAN, and a calculation can end in one that is up to 0.1 eV per atom above the lowest, with another gap and another ranking of the magnetic orders. An order of the 5f electrons can distort a crystal far more here than it really does: in our tests it strained a cubic one by 3.5%. In our tests against measurement, r²SCAN bound U₂N₃ too strongly, by 0.12 to 0.15 eV per atom, though it had UN's formation energy right.", "The ground state's moments on uranium are the spins alone, without the orbital moments that spin–orbit coupling brings. The real moments on uranium, and their order, may be quite different, or they may vanish.", "r²SCAN puts the filled 5f levels of uranium too high and the empty ones too low, so the real gap may be much wider than r²SCAN's.", "The ground state's two gaps alone don't show whether spin–orbit coupling has inverted the bands.", "r²SCAN can choose the wrong magnetic order, or give one to a crystal that really has none."], "caution": "The crystal's structure or ground state is in some doubt; see the notes after the results.", "structure": {"cell": {"a": 11.877, "b": 6.961, "c": 7.504, "beta": 122.31}, "sites": [["K", "2a", 0, 0, 0], ["K", "2a", 0, 0.4891, 0], ["K", "4c", 0.2443, 0.7641, 0.994], ["U", "2b", 0, 0.5123, 0.5], ["U", "4c", 0.2465, 0.7566, 0.4947], ["Ti", "2b", 0, 0.0478, 0.5], ["N", "4c", 0.0213, 0.251, 0.3399], ["N", "4c", 0.0302, 0.7274, 0.3246], ["N", "4c", 0.2096, 0.0103, 0.652], ["N", "4c", 0.2187, 0.5111, 0.6648]], "relaxed_in": "r²SCAN", "starting_structure": "a calculated one from the Alexandria database"}, "values": {"band_gap_eV": 2.55, "gap_type": null, "least_direct_gap_eV": null, "band_gap_with_spin_orbit_eV": null}, "ground_state": {"method": "r²SCAN", "program": "dft", "energy_above_hull_meV_per_atom": 35, "band_gap_eV": 0.59, "band_gap_with_spin_orbit_eV": 0.39, "magnetic_order": "antiferromagnetic", "kind_of_order_is_decided_in_this_method": false}, "notes_on_the_results": {"notes": ["Whether the gap is direct is left open, since the calculated cell, of 32 atoms, is nearly 8 copies of a smaller one, whose bands it folds together.", "The remaining notes are on the crystal's structure and ground state.", "The crystal's relaxation began in space group R-3m with 16 atoms in the primitive cell, and didn't keep that symmetry.", "Against the structure on which the magnetic orders were first compared, the lowest one's relaxation strains the crystal by up to 1.8% and shifts atoms by up to 0.29 Å."]}, "run_times": {"this_property": ["HSE06 single point with band energies, 2 runs (32 atoms, 15 k-points, bands at 5 k-points, spin-polarised): 20 to 21 min each on 16 vCPUs (Intel Xeon).", "PBEsol+U single point, 2 runs (32 atoms, 9 k-points, spin-polarised): 70 to 92 s each on 4 vCPUs (Intel Xeon).", "PBEsol+U search for the lowest filling of the orbitals (32 atoms, 9 k-points, spin-polarised, light settings): 3.1 min on 4 vCPUs (Intel Xeon).", "Together these used 11 vCPU-hours."]}}